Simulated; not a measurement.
{"formula": "Ta3NbS8", "space_group": "R-3m", "property": "electric field gradients and quadrupole couplings", "method": {"name": "r²SCAN+rVV10", "program": "dft", "known_error": "In our tests on 74 crystals, 83 quadrupole couplings of various elements lay typically 10% from the measured ones, and within 25% four times in five, though small ones can be far off."}, "notes": ["The gradients are for atoms at rest. Vzz is the tensor's principal value of largest size. A coupling is the size of eQVzz/h, for the isotope's tabulated quadrupole moment Q (Stone, IAEA, INDC(NDS)-0833, 2021). A site's number counts its element's sites in the structure's order.", "Spin–orbit coupling is left out, which can move the gradients at and beside Ta. In our tests it moved some heavy elements' by next to nothing, and Bi's in Bi₂Se₃ by over half."], "caution": "Some of these results are doubtful; see the notes after them.", "values": {"sites": {"Ta": {"Vzz_1e21_V_per_m2": -16.1, "asymmetry": 0.04, "isotope": "181Ta", "quadrupole_coupling_size_MHz": 1236, "highest_NQR_line_MHz": 265}, "Nb": {"Vzz_1e21_V_per_m2": -6.52, "asymmetry": 0.0, "Vzz_axis": "along c", "isotope": "93Nb", "quadrupole_coupling_size_MHz": 50.4, "highest_NQR_line_MHz": 8.41}, "S1": {"Vzz_1e21_V_per_m2": -1.19, "asymmetry": 0.02, "isotope": "33S", "quadrupole_coupling_size_MHz": 2.0, "highest_NQR_line_MHz": 1.0}, "S2": {"Vzz_1e21_V_per_m2": -1.21, "asymmetry": 0.31, "isotope": "33S", "quadrupole_coupling_size_MHz": 2.03, "highest_NQR_line_MHz": 1.03}}}, "structure": {"cell": {"a": 6.734, "c": 18.275}, "sites": [["Ta", "9d", 0.5, 0, 0.5], ["Nb", "3b", 0, 0, 0.5], ["S", "6c", 0, 0, 0.2498], ["S", "18h", 0.1654, 0.8346, 0.0833]], "relaxed_in": "r²SCAN+rVV10", "starting_structure": "a calculated one from the Alexandria database"}, "ground_state": {"method": "r²SCAN+rVV10", "program": "dft", "energy_above_hull_meV_per_atom": 31, "magnetic_order": "none"}, "notes_on_the_results": {"notes": ["By Löwdin's projections, Nb's d orbitals hold 4.01 electrons, and dxy + dx²−y² − (dxz + dyz)/2 − dz² is −0.10, with z along the axis of Vzz. These counts move charge from anions to cations, so they compare only between sites with like neighbours, and to about 0.03 electron. A positive imbalance makes Vzz more positive, but uneven p orbitals, which aren't counted, often outweigh it.", "At Ta, S1 and S2, a coarser mesh of k-points may change the gradient by up to a quarter, or by 0.04 × 10²¹ V/m² where it is small.", "The remaining notes are on the crystal's structure and ground state.", "The crystal's relaxation began in space group C2/m with 12 atoms in the primitive cell, and ended within 0.03 Å of the higher symmetry of space group R-3m."]}, "run_times": {"this_property": ["r²SCAN+rVV10 single point with electric field gradients, 2 runs (12 atoms): 13 s (384 k-points) and 16 s (864 k-points) on 16 vCPUs (AMD EPYC).", "r²SCAN+rVV10 single point (12 atoms, 384 k-points): 16 s on 16 vCPUs (AMD EPYC).", "Together these used 12 vCPU-minutes."]}}